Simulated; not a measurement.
{"material": "amorphous SiO₂/largely crystalline HfO₂ with an oxide layer of B", "family": "dipole layers between amorphous silica and largely crystalline hafnia", "design": {"dopant": "B", "codopant": null, "share": 50}, "added_cations_1e14_per_cm2": {"B": 7.26}, "method": "Learned potentials made this structure. NEP89 quenched the two films, and PET-MAD relaxed them, and then, with every mass set to 25 u, melted the middle of the stack at 5000 K, held it at 3200 K for 4.5 ps, cooled it to 1400 K in 9 ps and then to 100 K, and relaxed it. r²SCAN at 500 eV (PAW, Γ point, dipole correction) then relaxed it for up to 12 steps, towards 0.12 eV/Å. Atoms tagged 0 stayed where the potentials put them, and those tagged 2 moved as one body. A threshold shift is the vacuum step of a blank, which is the same stack with a layer of HfO₂, less this stack's.", "check_against_measurements": "This method missed its check: for six elements, differences between mean shifts were 0.32 V off, where 0.25 was allowed and predicting no change gives 0.44. That supports a large change's direction, and not its size. The other quantities are unchecked. No measured shift was compared for B.", "limits": "There is no silicon channel, gate metal or fixed charge, and the layer was put at the interface by hand. The potentials have no explicit long-range electrostatics. PET-MAD's energies favour large dipoles more than r²SCAN's do, so it probably exaggerates differences between layers. The slab's free faces can set its gap.", "note": "This is one small glass. Its step scatters by about 0.8 V from glass to glass, so only the mean of many is a prediction. A state's shares are as the DFT code divides it among the atoms, and another division would give other shares.", "caution": "Some of these results are doubtful; see the notes after them.", "zero_of_the_shifts": "The blank only adds HfO₂ to HfO₂, which should shift nothing, yet its vacuum step lies 0.26 ± 0.05 V from that of the stack with no layer, for an unknown cause. So the zero of these shifts is unsure by about that much, and those from the blank were mostly more negative than the measured ones. This layer's mean shift is negative from the blank and positive from the stack with no layer, so the calculation doesn't show which way it moves a threshold.", "threshold_shift_of_all_cells_V": {"mean": -0.07, "standard_error": 0.08, "cells": 127, "mean_from_the_stack_with_no_layer": 0.189}, "r2SCAN": {"vacuum_step_hafnia_less_silica_eV": -1.26, "slab_gap_eV": 4.273, "highest_filled_state_shares": {"O": 0.94, "Si": 0.0, "Hf": 0.04, "B": 0.02}, "lowest_empty_state_shares": {"O": 0.4, "Si": 0.0, "Hf": 0.6, "B": 0.0}, "threshold_shift_V": -0.265, "largest_force_left_eV_per_angstrom": 0.111, "dopants": {"B": {"effective_coordination_number": 3.09, "oxygen_bond_angstrom": 1.378, "share_of_its_oxygens_on_Si": 0.35, "share_of_its_oxygens_on_Hf": 0.61}}, "Si_O_Si_bridges": 41, "oxygens_on_one_Si": 13, "O_O_bonds": 0}, "structure_from_the_learned_potentials": {"cell_angstrom": [10.5, 10.5, 29.0], "elements": "O Si Si O O O Si O O O O Si O Si Si O Si Si O O O Si Si O O O O O O O O O Si O O O Si Si O O O Si O O O O Si O Si O Si O O O O Si O O Si Si O O Si Si O O Si O Si O O O Hf O O Hf O O Hf O O O Hf Hf Hf O O Hf O O Hf O O Hf O O O Hf O O O O O O Hf Hf O O O O O O O O O O O Hf Hf O O O O O O Hf Hf O O Hf O O Hf Hf Hf O O O O Hf O Hf Hf Hf O O B B O O B O B O O O B B O B B O O O", "tags": "11011110011110101111101110110111100101000000001100000110011111001001000012212211222112212211122211111112211121121222122111212212221122222111122111111111111111111111", "positions_angstrom": [[1.693, 2.792, 9.895], [1.871, 8.215, 9.583], [0.545, 3.571, 9.028], [1.304, 1.876, 12.324], [10.285, 4.403, 10.151], [9.3, 1.943, 13.188], [5.17, 2.151, 11.812], [4.433, 6.752, 5.441], [5.133, 9.379, 5.937], [0.237, 10.285, 13.287], [4.83, 5.49, 9.66], [9.56, 5.553, 10.978], [10.201, 2.869, 15.568], [8.955, 9.348, 7.078], [5.777, 9.766, 12.237], [5.259, 4.156, 5.497], [1.07, 9.258, 14.22], [8.935, 2.339, 14.719], [1.579, 4.8, 14.409], [5.321, 1.792, 10.231], [8.565, 4.88, 12.061], [8.358, 6.497, 8.331], [4.163, 9.066, 14.689], [6.216, 3.253, 12.366], [3.667, 2.685, 11.873], [4.256, 7.725, 7.879], [8.841, 6.504, 9.863], [0.902, 7.798, 13.506], [6.817, 6.023, 8.255], [5.416, 0.789, 12.677], [8.269, 0.999, 15.383], [9.151, 7.997, 12.75], [5.925, 0.428, 9.628], [9.848, 2.943, 8.054], [9.446, 10.3, 8.292], [4.292, 7.59, 15.38], [4.066, 5.213, 5.875], [2.128, 2.952, 11.48], [5.896, 3.523, 7.908], [5.955, 1.586, 5.982], [10.474, 4.151, 5.764], [6.244, 3.152, 6.362], [1.408, 8.662, 8.115], [2.59, 8.597, 5.874], [10.284, 9.016, 6.152], [8.441, 7.936, 7.652], [6.974, 4.596, 11.825], [9.905, 0.885, 10.842], [6.064, 0.06, 6.596], [7.864, 3.404, 6.175], [1.165, 8.214, 6.582], [2.559, 4.74, 5.428], [1.379, 4.453, 7.931], [7.517, 0.636, 9.7], [2.669, 9.56, 14.341], [1.242, 4.994, 6.379], [0.971, 6.608, 6.41], [2.538, 6.747, 9.505], [10.419, 1.087, 12.392], [8.982, 10.485, 9.86], [5.472, 9.69, 10.619], [7.007, 4.269, 10.211], [9.262, 3.897, 6.839], [3.867, 6.323, 8.668], [4.945, 8.74, 13.223], [5.434, 0.229, 8.095], [4.122, 8.143, 6.28], [1.694, 9.07, 10.82], [6.134, 4.733, 8.969], [9.126, 5.378, 7.481], [7.634, 10.082, 6.438], [3.843, 5.244, 7.474], [0.667, 4.504, 16.08], [5.519, 7.654, 21.756], [5.518, 10.377, 21.562], [3.774, 7.674, 18.166], [9.019, 7.653, 21.754], [7.271, 5.167, 23.517], [0.591, 8.284, 17.407], [5.392, 8.921, 17.644], [9.021, 10.377, 21.563], [0.268, 2.727, 23.567], [9.019, 3.874, 23.144], [9.081, 4.827, 19.499], [6.413, 2.421, 18.359], [3.768, 5.168, 23.517], [9.017, 2.403, 21.754], [5.125, 6.209, 14.028], [3.768, 7.976, 23.569], [7.268, 2.726, 23.572], [9.046, 10.087, 19.375], [0.312, 3.539, 19.46], [7.502, 6.332, 19.676], [9.02, 9.124, 23.146], [0.27, 7.976, 23.569], [0.27, 10.418, 23.52], [1.935, 4.292, 17.514], [1.857, 5.178, 19.272], [3.51, 5.533, 13.31], [8.855, 9.066, 10.646], [10.344, 6.493, 16.19], [7.238, 9.055, 19.572], [5.906, 4.826, 15.131], [0.268, 5.168, 23.517], [2.02, 3.874, 23.144], [7.185, 7.788, 17.921], [3.71, 6.08, 19.8], [3.919, 0.964, 19.953], [7.269, 10.416, 23.519], [9.148, 8.389, 18.054], [0.452, 9.24, 15.711], [9.021, 5.127, 21.56], [10.414, 1.243, 19.957], [2.02, 10.376, 21.562], [5.52, 5.128, 21.561], [5.52, 2.403, 21.757], [7.094, 1.098, 19.895], [5.52, 3.874, 23.144], [7.268, 6.539, 22.044], [3.859, 8.865, 19.749], [7.223, 9.702, 16.539], [0.492, 9.355, 19.243], [2.02, 2.402, 21.754], [6.854, 3.288, 16.692], [3.769, 2.727, 23.57], [3.769, 1.287, 22.045], [5.655, 5.166, 19.46], [7.27, 7.975, 23.571], [2.018, 5.127, 21.561], [2.019, 9.123, 23.145], [4.871, 3.529, 18.79], [7.923, 6.571, 16.508], [0.268, 6.538, 22.043], [5.52, 9.124, 23.146], [0.268, 1.288, 22.044], [2.019, 7.654, 21.753], [3.769, 10.418, 23.52], [5.623, 0.69, 17.644], [4.993, 10.144, 15.551], [2.259, 10.403, 19.308], [7.847, 3.559, 14.596], [7.268, 1.288, 22.046], [3.768, 6.539, 22.043], [5.495, 10.162, 19.512], [0.152, 6.47, 11.734], [1.679, 1.703, 18.545], [2.291, 4.936, 13.264], [9.133, 6.056, 16.696], [8.706, 0.663, 17.703], [2.501, 9.285, 17.618], [8.444, 8.814, 11.935], [5.492, 6.495, 17.986], [0.641, 2.191, 19.237], [9.343, 4.903, 17.473], [6.227, 5.903, 12.397], [0.19, 6.139, 19.875], [6.853, 3.903, 15.482], [8.13, 0.291, 16.522], [7.367, 3.81, 19.511], [10.416, 7.451, 12.648], [5.759, 10.052, 16.722], [1.94, 6.822, 17.993], [1.843, 4.425, 12.066], [7.333, 9.412, 12.463]]}, "structure_after_r2SCAN": {"cell_angstrom": [10.5, 10.5, 29.0], "elements": "O Si Si O O O Si O O O O Si O Si Si O Si Si O O O Si Si O O O O O O O O O Si O O O Si Si O O O Si O O O O Si O Si O Si O O O O Si O O Si Si O O Si Si O O Si O Si O O O Hf O O Hf O O Hf O O O Hf Hf Hf O O Hf O O Hf O O Hf O O O Hf O O O O O O Hf Hf O O O O O O O O O O O Hf Hf O O O O O O Hf Hf O O Hf O O Hf Hf Hf O O O O Hf O Hf Hf Hf O O B B O O B O B O O O B B O B B O O O", "tags": "11011110011110101111101110110111100101000000001100000110011111001001000012212211222112212211122211111112211121121222122111212212221122222111122111111111111111111111", "positions_angstrom": [[1.69, 2.743, 9.842], [1.954, 8.273, 9.565], [0.545, 3.571, 9.028], [0.998, 2.279, 12.341], [10.278, 4.372, 10.177], [8.974, 2.079, 12.93], [5.072, 2.142, 11.782], [4.433, 6.752, 5.441], [5.133, 9.379, 5.937], [0.074, 10.466, 13.002], [4.829, 5.484, 9.657], [9.527, 5.531, 10.975], [9.953, 3.084, 15.229], [8.955, 9.348, 7.078], [5.74, 9.775, 12.181], [5.259, 4.156, 5.497], [0.917, 9.482, 13.96], [8.65, 2.554, 14.45], [1.467, 4.92, 14.041], [5.251, 1.821, 10.2], [8.499, 4.9, 12.053], [8.358, 6.497, 8.331], [3.925, 9.256, 14.517], [5.993, 3.359, 12.299], [3.504, 2.408, 11.923], [4.256, 7.725, 7.879], [8.862, 6.519, 9.86], [0.88, 7.985, 13.318], [6.817, 6.023, 8.255], [5.476, 0.804, 12.624], [7.971, 1.232, 15.104], [9.094, 7.954, 12.686], [5.886, 0.464, 9.615], [9.848, 2.943, 8.054], [9.446, 10.3, 8.292], [3.959, 7.825, 15.316], [4.066, 5.213, 5.875], [2.092, 2.987, 11.418], [5.896, 3.523, 7.908], [5.955, 1.586, 5.982], [10.474, 4.151, 5.764], [6.244, 3.152, 6.362], [1.408, 8.662, 8.115], [2.59, 8.597, 5.874], [10.284, 9.016, 6.152], [8.441, 7.936, 7.652], [6.898, 4.636, 11.811], [9.873, 1.081, 10.659], [6.064, 0.06, 6.596], [7.864, 3.404, 6.175], [1.165, 8.214, 6.582], [2.559, 4.74, 5.428], [1.379, 4.453, 7.931], [7.474, 0.68, 9.683], [2.504, 9.843, 14.071], [1.242, 4.994, 6.379], [0.971, 6.608, 6.41], [2.552, 6.773, 9.51], [10.223, 1.333, 12.231], [8.951, 10.564, 9.817], [5.438, 9.704, 10.575], [7.011, 4.268, 10.205], [9.262, 3.897, 6.839], [3.867, 6.323, 8.668], [4.813, 8.772, 13.134], [5.434, 0.229, 8.095], [4.122, 8.143, 6.28], [1.875, 9.186, 10.769], [6.134, 4.733, 8.969], [9.126, 5.378, 7.481], [7.634, 10.082, 6.438], [3.843, 5.244, 7.474], [0.475, 4.702, 15.688], [5.305, 7.817, 21.383], [5.304, 10.54, 21.189], [3.572, 7.839, 17.675], [8.805, 7.816, 21.381], [7.057, 5.33, 23.144], [0.384, 8.452, 17.07], [5.227, 9.102, 17.314], [8.807, 10.54, 21.19], [0.054, 2.89, 23.194], [8.805, 4.038, 22.771], [8.877, 4.986, 19.121], [6.115, 2.606, 18.097], [3.554, 5.331, 23.144], [8.803, 2.566, 21.381], [5.014, 6.508, 13.835], [3.554, 8.139, 23.196], [7.054, 2.889, 23.2], [8.852, 10.242, 19.036], [0.089, 3.7, 19.084], [7.29, 6.508, 19.3], [8.806, 9.287, 22.773], [0.055, 8.139, 23.196], [0.056, 10.581, 23.147], [1.706, 4.479, 17.135], [1.657, 5.354, 18.899], [3.363, 5.972, 13.139], [8.868, 9.19, 10.679], [10.154, 6.682, 15.786], [7.039, 9.218, 19.232], [5.629, 5.043, 14.929], [0.054, 5.331, 23.144], [1.805, 4.037, 22.771], [7.003, 7.951, 17.584], [3.502, 6.261, 19.422], [3.728, 1.139, 19.573], [7.055, 10.58, 23.146], [8.958, 8.534, 17.736], [0.231, 9.475, 15.414], [8.806, 5.29, 21.187], [10.192, 1.413, 19.588], [1.806, 10.54, 21.189], [5.305, 5.291, 21.188], [5.305, 2.566, 21.384], [6.891, 1.267, 19.549], [5.305, 4.037, 22.771], [7.054, 6.702, 21.671], [3.64, 9.032, 19.314], [7.048, 9.87, 16.216], [0.309, 9.52, 18.894], [1.805, 2.565, 21.382], [6.598, 3.487, 16.448], [3.555, 2.89, 23.197], [3.554, 1.45, 21.672], [5.429, 5.37, 19.093], [7.055, 8.139, 23.198], [1.804, 5.291, 21.188], [1.805, 9.287, 22.772], [4.587, 3.737, 18.498], [7.725, 6.804, 16.087], [0.054, 6.701, 21.67], [5.306, 9.287, 22.773], [0.053, 1.451, 21.671], [1.804, 7.817, 21.38], [3.555, 10.581, 23.148], [5.455, 0.867, 17.32], [4.811, 10.35, 15.269], [2.07, 10.562, 18.921], [7.573, 3.789, 14.353], [7.054, 1.451, 21.673], [3.554, 6.702, 21.67], [5.285, 10.296, 19.162], [0.134, 6.414, 11.765], [1.467, 1.868, 18.174], [2.282, 5.153, 12.981], [8.928, 6.265, 16.29], [8.573, 0.809, 17.363], [2.282, 9.468, 17.215], [8.406, 8.825, 11.918], [5.296, 6.668, 17.592], [0.427, 2.353, 18.862], [9.118, 5.135, 17.099], [6.172, 5.991, 12.306], [-0.021, 6.3, 19.507], [6.58, 4.117, 15.254], [7.932, 0.471, 16.215], [7.146, 3.994, 19.162], [10.378, 7.471, 12.58], [5.602, 10.233, 16.42], [1.726, 6.994, 17.626], [2.134, 4.555, 11.757], [7.246, 9.31, 12.453]]}, "notes_on_the_results": {"known_limit": "The melt's height was fixed by an assumed volume for each oxide, mostly near its crystal's, so the added thickness largely repeats that input, and says little about which volumes suit a glass. Also, the blank's own HfO₂ opens about two Si–O–Si bridges a cell, and leaves about four more oxygens on one Si, so a gain in bridges against the blank needn't mean that a layer makes any. "}, "run_times": ["melt and quench of 2 cells with the learned potential PET-MAD, 64 runs (164 atoms): 2,351 to 4,803 s each on 4 vCPUs (AMD EPYC, Intel Xeon).", "r²SCAN relaxation, 128 runs (164 atoms): 96 to 655 s each on 16 vCPUs (AMD EPYC, Intel Xeon).", "HSE06 single point, 4 runs (164 atoms): 414 to 902 s each on 16 vCPUs (AMD EPYC, Intel Xeon)."]}